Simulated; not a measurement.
{"formula": "CuInGeSe4", "space_group": "I-4", "property": "Seebeck coefficient against doping and temperature", "of": {"carriers": "electrons"}, "method": {"name": "Boltzmann equation at a constant relaxation time, on r²SCAN's bands with spin–orbit coupling and without rVV10", "program": "The DFT code and BoltzTraP2 26.3.1", "known_error": "In our tests on 18 doped crystals with gaps under 1 eV in r²SCAN, it missed 76 measured coefficients by 24 μV/K in the median, and nine in ten by under 100."}, "notes": ["BoltzTraP2 interpolated the bands from 155 k-points that symmetry leaves distinct, and misses further points near the edges by about 3 meV.", "Each mass is that of one parabolic band with as many electrons and the same conductivity or Seebeck coefficient. Those are of the electrons alone, and count the undoped crystal's own among them.", "The values without an axis are for grains of all orientations side by side.", "While one sign of carrier conducts, the coefficient depends on how the relaxation time changes with energy, and not on its length. The second set of values has scattering in proportion to the density of states, which in doped crystals missed measurements by more, nearly always falling short, and sometimes had the wrong sign.", "Doping only moves the Fermi level in the static crystal's bands, which is crude at 10²¹ per cm³. Phonon drag and polarons are left out, and whether the crystal can be so doped or so heated isn't calculated.", "The remaining notes are on the crystal's structure and ground state.", "r²SCAN+rVV10 puts Cu's and Ag's filled d levels too high, so such a compound's gap is typically 0.6 to 1.1 eV too narrow, and can close."], "caution": "Some of these results are doubtful; see the notes after them.", "values": {"net_doping_per_cm3": [1e+18, 1e+19, 1e+20, 1e+21], "seebeck_coefficient_microvolt_per_K": {"300 K": [-266, -103, -47, null], "600 K": [-367, -187, -100, -73], "900 K": [-459, -278, -158, -101]}, "seebeck_coefficient_with_scattering_by_density_of_states_microvolt_per_K": {"300 K": [-210, -60, 42, null], "600 K": [-297, -117, 19, 59], "900 K": [-364, -176, -20, 73]}, "seebeck_coefficient_by_axis_microvolt_per_K": {"a": {"300 K": [-266, -104, -48, null], "600 K": [-367, -188, -104, -82], "900 K": [-463, -282, -166, -110]}, "c": {"300 K": [-265, -103, -43, null], "600 K": [-364, -183, -82, -10], "900 K": [-441, -259, -124, -32]}}, "conductivity_over_relaxation_time_1e18_per_ohm_m_s": {"300 K": [0.16, 1.4, 8.7, null], "600 K": [0.14, 1.3, 7.6, 30], "900 K": [0.1, 0.92, 6.1, 27]}, "conductivity_over_relaxation_time_by_axis_1e18_per_ohm_m_s": {"a": {"300 K": [0.19, 1.7, 10, null], "600 K": [0.16, 1.5, 9.2, 40], "900 K": [0.12, 1.1, 7.5, 36]}, "c": {"300 K": [0.1, 0.93, 5.4, null], "600 K": [0.087, 0.8, 4.6, 11], "900 K": [0.061, 0.56, 3.5, 9.6]}}, "undoped_seebeck_coefficient_microvolt_per_K": {"600 K": -608, "900 K": -408}, "undoped_seebeck_coefficient_with_scattering_by_density_of_states_microvolt_per_K": {"600 K": -837, "900 K": -545}, "undoped_seebeck_coefficient_by_axis_microvolt_per_K": {"a": {"600 K": -634, "900 K": -442}, "c": {"600 K": -517, "900 K": -291}}, "undoped_conductivity_over_relaxation_time_1e18_per_ohm_m_s": {"600 K": 0.00024, "900 K": 0.013}, "undoped_conductivity_over_relaxation_time_by_axis_1e18_per_ohm_m_s": {"a": {"600 K": 0.00028, "900 K": 0.015}, "c": {"600 K": 0.00016, "900 K": 0.0086}}, "undoped_carriers_of_each_sign_per_cm3": {"600 K": 1500000000000000.0, "900 K": 1.1e+17}, "fermi_level_above_the_conduction_band_bottom_eV": {"300 K": [-0.01, 0.09, 0.31, null], "600 K": [-0.09, 0.05, 0.27, 0.5], "900 K": [-0.21, -0.02, 0.2, 0.46]}, "conductivity_mass_in_electron_masses": {"300 K": [0.18, 0.19, 0.32, null], "600 K": [0.21, 0.22, 0.37, 0.93], "900 K": [0.29, 0.31, 0.46, 1.0]}, "seebeck_mass_in_electron_masses": {"300 K": [0.17, 0.17, 0.34, null], "600 K": [0.19, 0.2, 0.39, 1.3], "900 K": [0.26, 0.28, 0.47, 1.2]}, "highest_power_factor_over_relaxation_time_1e10_W_per_m_K2_s": {"300 K": 4.5, "600 K": 16, "900 K": 28}, "doping_at_that_power_factor_per_cm3": {"300 K": 8e+20, "600 K": 1e+21, "900 K": 1e+21}, "seebeck_coefficient_at_that_power_factor_microvolt_per_K": {"300 K": -40, "600 K": -73, "900 K": -101}, "with_a_coefficient_of_at_least_100_microvolt_per_K": {"highest_power_factor_over_relaxation_time_1e10_W_per_m_K2_s": {"300 K": 1.6, "600 K": 7.3}, "doping_at_that_power_factor_per_cm3": {"300 K": 6e+18, "600 K": 9e+19}, "seebeck_coefficient_at_that_power_factor_microvolt_per_K": {"300 K": -137, "600 K": -100}}, "gap_of_these_bands_eV": 1.0}, "structure": {"cell": {"a": 5.744, "c": 10.655}, "sites": [["Cu", "2a", 0, 0, 0], ["In", "2b", 0, 0, 0.5], ["Ge", "2c", 0, 0.5, 0.25], ["Se", "8g", 0.2372, 0.232, 0.137]], "relaxed_in": "r²SCAN+rVV10", "starting_structure": "a calculated one from the Materials Project"}, "ground_state": {"method": "r²SCAN+rVV10", "program": "dft", "energy_above_hull_meV_per_atom": 0, "magnetic_order": "none"}, "notes_on_the_results": {"notes": ["The bands have a gap of 1.00 eV, against a gap of 1.06 eV without spin–orbit coupling.", "Within 0.3 eV of their bottom, the conduction bands have minima at Γ (one valley).", "The undoped values hang on the gap, and the coefficient above all on the assumption that electrons and holes have the same relaxation time. At 600 K they hold only for a perfect crystal, since a real one's defects can outnumber so few carriers. At 600 K the coefficient can be tens of μV/K off, since the sums count no state over 18 kT from the Fermi level. At 300 K the gap is too wide for the sums to give them.", "A null Seebeck coefficient at one doping is where the Fermi level would lie over 0.5 eV beyond the gap, which wasn't calculated.", "The highest power factor is sought among the dopings of 10¹⁷ to 10²¹ per cm³ that give the coefficient the carriers' own sign, and leave the Fermi level within 0.5 eV of the gap. At 300, 600 and 900 K it is still rising at one of those limits. At 300 and 600 K its coefficient is under 100 μV/K in size, so the carriers' own conduction of heat would leave a poor thermoelectric."]}, "run_times": {"this_property": ["r²SCAN single point, 2 runs (7 atoms): 8 s (4×4×4 k-mesh) and 12 s (245 k-points) on 4 vCPUs (AMD EPYC).", "r²SCAN single point with band energies, 2 runs (7 atoms, 4×4×4 k-mesh): 7 s (bands at 3 k-points) and 14 s (bands at 62 k-points) on 4 vCPUs (AMD EPYC).", "r²SCAN+SOC single point with band energies, 3 runs (7 atoms, 4×4×4 k-mesh): from 13 s (bands at 39 k-points) to 25 s (bands at 98 k-points) on 16 vCPUs (AMD EPYC), summing to 56 s.", "r²SCAN+SOC single point with band energies (7 atoms, 4×4×4 k-mesh, bands at 7 k-points): 33 s on 4 vCPUs (AMD EPYC).", "BoltzTraP2, band interpolation and Boltzmann transport (7 atoms, 12 bands, 155 irreducible k-points): 15 s on 4 vCPUs (AMD EPYC).", "BoltzTraP2, band interpolation and search for valleys (7 atoms, 12 bands, 155 irreducible k-points): 11 s on 4 vCPUs (AMD EPYC).", "Together these used 22 vCPU-minutes."]}}